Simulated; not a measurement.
{"material": "amorphous Sn₆₆Hf₁₈In₁₆ oxide", "family": "amorphous oxide semiconductors", "design": {"base": "Sn", "second": "Hf", "second_percent": 18, "third": "In", "third_percent": 16, "fourth": null, "fourth_percent": 0}, "nominal_atomic_percent": {"Hf": 6.16, "In": 5.48, "O": 65.75, "Sn": 22.6}, "method": "One cell of this glass, which learned potentials quenched from the melt and DFT then relaxed. One cell's values scatter about the glass's. Springs kept the hot anions from pairing. So fast a quench leaves more disorder than a real glass has, and the composition may really crystallise or unmix. VASP then calculated the cells in r²SCAN+rVV10 at one k-point, without spin. A learned potential proposes how the ions follow a strain or a field, and directions in which it slides are pinned. That can leave one cell's modulus a fifth too high. The moduli are Voigt's averages, an upper bound. Neighbours are counted within 1.32 times the cation's usual distance to its three nearest anions, and their means are over the cations. The mean bond length averages each kind of bond's median. The formation energy is from the elements' crystals and molecules, with no correction. The electrons' responses are plain r²SCAN's. The spectrum is of independent electrons on a finer mesh, with the empty bands raised by HSE06's shift. Tauc's line is fitted where α is 30,000 to 200,000 per cm, and no gap is given where it ends well below the cells' lowest transitions. The index is at 633 nm, from ε∞ in a finite field, with that spectrum's dispersion.", "check_against_measurements": {"summary": "Against measurements on dense films and bulk glasses of oxides and oxynitrides, this method's mean error, and its root-mean-square error in a change, were: density 1% low and 5% (45 cases); Young's modulus 18% low and 21% (29 cases); index 1% high and 3% (34 cases); dielectric constant κ 3% low and 37% (76 cases); Tauc gap 13% low and 23% (31 cases, and 1 with no value). Over amorphous materials of all sorts, they were 1% high and 2% for 50 bond lengths, and 1% high and 13% for 53 coordination numbers. No formation energy or thermal conductivity was compared.", "properties": {"density": {"bar": "met", "least_change_taken_as_resolved": "12%"}, "Young's modulus": {"bar": "missed, with an error in a change of 21% (23% among films), against a bar of 11% and 64% for predicting no change", "least_change_taken_as_resolved": "26%"}, "refractive index": {"bar": "missed, with an error in a change of 4.1% among films, against a bar of 3.5% and 19% for predicting no change", "least_change_taken_as_resolved": "7%"}, "dielectric constant κ": {"bar": "missed, with an error in a change of 37% (45% among films), against a bar of 15% and 90% for predicting no change", "least_change_taken_as_resolved": "57%"}, "mean bond length": {"bar": "missed, with an error in a change of 2.7% among films, against a bar of 2% and 22% for predicting no change", "least_change_taken_as_resolved": "4%"}, "mean coordination number": {"bar": "missed, with an error in a change of 13% (15% among films), against a bar of 10% and 69% for predicting no change", "least_change_taken_as_resolved": "17%"}}}, "atoms_in_the_cell": {"Hf": 6, "In": 6, "O": 67, "Sn": 23}, "density_g_per_cm3": 7.343, "youngs_modulus_gpa": 132.063, "mean_coordination": 6.257, "mean_bond_length_angstrom": 2.108, "formation_energy_ev_per_atom": -2.084, "bulk_modulus_gpa": 107.033, "shear_modulus_gpa": 51.015, "failures": [], "structure_from_the_learned_potential": {"cubic_cell_side_angstrom": 10.811, "positions_angstrom": {"Hf": [[1.405, 4.529, 1.93], [1.241, 5.955, 9.568], [7.98, 8.564, 1.964], [7.07, 3.179, 5.615], [3.834, 7.935, 1.274], [7.291, 0.349, 4.688]], "In": [[3.503, 4.797, 7.163], [6.134, 3.211, 1.813], [8.682, 4.809, 7.983], [9.857, 9.193, 4.789], [7.216, 8.364, 7.22], [0.124, 4.442, 4.982]], "O": [[6.593, 5.121, 1.049], [0.332, 7.518, 10.689], [8.242, 3.387, 2.231], [0.642, 1.018, 8.557], [2.012, 8.199, 2.336], [1.078, 3.699, 9.719], [4.784, 3.671, 5.642], [8.787, 4.663, 5.945], [6.054, 9.701, 5.906], [2.409, 2.988, 1.067], [6.921, 3.536, 7.612], [3.49, 0.92, 5.71], [9.942, 1.799, 0.742], [2.135, 5.883, 0.692], [5.468, 10.713, 3.653], [9.999, 5.376, 9.563], [0.313, 3.15, 3.245], [8.752, 7.653, 5.971], [9.62, 5.554, 3.66], [3.016, 9.852, 7.775], [5.156, 6.028, 8.12], [9.461, 9.495, 0.518], [7.009, 9.803, 0.531], [0.695, 2.29, 5.801], [0.76, 7.719, 5.281], [5.208, 3.571, 10.065], [8.642, 9.081, 8.605], [9.817, 3.029, 8.232], [2.985, 2.797, 7.933], [8.503, 7.033, 0.598], [6.272, 1.334, 6.167], [8.725, 10.462, 6.224], [5.298, 0.97, 8.736], [10.744, 0.236, 3.731], [1.227, 10.568, 0.655], [8.438, 0.93, 9.171], [6.066, 7.003, 5.163], [1.576, 5.451, 3.677], [7.642, 9.222, 3.941], [3.462, 8.834, 4.765], [3.061, 1.142, 10.229], [10.368, 4.636, 1.104], [9.919, 8.426, 2.823], [6.797, 4.717, 4.279], [1.184, 4.693, 6.834], [6.766, 1.575, 0.403], [6.295, 2.198, 3.824], [7.649, 6.53, 8.772], [5.68, 8.563, 2.195], [5.521, 9.013, 8.238], [3.461, 6.066, 5.515], [4.07, 6.741, 2.991], [8.215, 0.482, 2.488], [7.559, 6.802, 2.869], [4.978, 7.051, 10.604], [2.561, 1.312, 3.417], [8.594, 2.026, 4.814], [3.08, 5.091, 9.27], [0.408, 9.401, 8.789], [10.71, 7.018, 8.074], [2.444, 7.079, 8.007], [4.304, 3.878, 3.032], [2.955, 8.638, 10.219], [0.552, 10.116, 6.246], [4.615, 1.657, 1.811], [3.802, 10.033, 1.385], [7.908, 3.782, 9.963]], "Sn": [[9.917, 3.403, 10.298], [2.377, 7.238, 4.18], [5.65, 10.762, 1.609], [1.136, 8.33, 7.162], [4.788, 0.002, 7.114], [8.062, 6.265, 4.746], [5.389, 8.692, 4.236], [4.332, 2.102, 4.2], [9.566, 1.964, 2.975], [6.689, 2.262, 9.19], [4.166, 7.73, 8.815], [0.398, 8.852, 1.365], [8.571, 5.346, 1.85], [4.883, 5.351, 4.295], [9.389, 7.508, 9.624], [2.691, 0.978, 1.437], [6.124, 5.486, 9.916], [2.012, 10.421, 9.467], [9.772, 10.718, 7.942], [1.471, 0.667, 5.01], [8.487, 0.434, 0.343], [3.18, 3.183, 9.933], [0.951, 2.859, 7.701]]}}, "structure_relaxed_by_dft": {"cubic_cell_side_angstrom": 10.794, "positions_angstrom": {"Hf": [[1.43, 4.53, 1.935], [1.243, 5.952, 9.556], [7.944, 8.544, 1.953], [7.06, 3.18, 5.603], [3.803, 7.892, 1.268], [7.287, 0.336, 4.671]], "In": [[3.506, 4.781, 7.154], [6.142, 3.198, 1.814], [8.694, 4.826, 7.961], [9.838, 9.16, 4.78], [7.179, 8.323, 7.224], [0.121, 4.439, 4.975]], "O": [[6.584, 5.105, 1.062], [0.338, 7.51, 10.685], [8.256, 3.378, 2.217], [0.636, 1.023, 8.545], [1.995, 8.197, 2.354], [1.086, 3.703, 9.7], [4.791, 3.663, 5.639], [8.756, 4.655, 5.927], [6.041, 9.678, 5.899], [2.399, 2.979, 1.051], [6.924, 3.532, 7.602], [3.481, 0.917, 5.703], [9.932, 1.793, 0.729], [2.174, 5.91, 0.712], [5.441, 10.7, 3.647], [9.991, 5.377, 9.552], [0.335, 3.145, 3.234], [8.727, 7.64, 5.969], [9.614, 5.555, 3.658], [2.981, 9.849, 7.739], [5.173, 6.005, 8.107], [9.435, 9.475, 0.507], [6.983, 9.79, 0.513], [0.708, 2.286, 5.784], [0.75, 7.709, 5.285], [5.206, 3.564, 10.043], [8.619, 9.085, 8.574], [9.796, 3.027, 8.219], [2.985, 2.783, 7.915], [8.489, 7.021, 0.592], [6.252, 1.328, 6.142], [8.712, 10.462, 6.189], [5.29, 0.971, 8.724], [10.743, 0.219, 3.708], [1.21, 10.56, 0.657], [8.421, 0.937, 9.153], [6.048, 6.984, 5.168], [1.582, 5.443, 3.688], [7.624, 9.194, 3.931], [3.436, 8.832, 4.778], [3.068, 1.131, 10.207], [10.38, 4.647, 1.1], [9.886, 8.401, 2.814], [6.786, 4.707, 4.249], [1.173, 4.693, 6.834], [6.762, 1.584, 0.393], [6.293, 2.197, 3.806], [7.642, 6.54, 8.763], [5.666, 8.541, 2.192], [5.485, 8.997, 8.239], [3.453, 6.06, 5.522], [4.061, 6.736, 3.002], [8.21, 0.475, 2.487], [7.537, 6.786, 2.861], [4.984, 7.022, 10.6], [2.555, 1.304, 3.403], [8.589, 2.026, 4.803], [3.086, 5.084, 9.263], [0.391, 9.393, 8.785], [10.697, 7.019, 8.061], [2.438, 7.066, 8.005], [4.259, 3.867, 3.034], [2.954, 8.622, 10.199], [0.54, 10.112, 6.239], [4.609, 1.652, 1.797], [3.776, 10.0, 1.389], [7.895, 3.803, 9.953]], "Sn": [[9.909, 3.409, 10.285], [2.364, 7.231, 4.19], [5.621, 10.728, 1.603], [1.151, 8.339, 7.161], [4.777, 10.794, 7.104], [8.043, 6.259, 4.734], [5.363, 8.67, 4.236], [4.332, 2.081, 4.187], [9.567, 1.958, 2.967], [6.685, 2.262, 9.175], [4.168, 7.68, 8.821], [0.389, 8.849, 1.374], [8.572, 5.338, 1.849], [4.866, 5.337, 4.291], [9.383, 7.525, 9.61], [2.684, 0.974, 1.427], [6.149, 5.467, 9.908], [2.004, 10.404, 9.452], [9.752, 10.716, 7.917], [1.476, 0.656, 4.997], [8.466, 0.434, 0.343], [3.187, 3.17, 9.912], [0.949, 2.858, 7.688]]}}, "run_times": ["melt and quench on the learned potential PET-MAD-S 1.6, 6 runs (99 to 102 atoms): 2,031 to 4,494 s each on 16 vCPUs (AMD EPYC, Intel Xeon).", "r²SCAN+rVV10 relaxation in VASP, 6 runs (99 to 102 atoms): 551 to 4,670 s each on 16 vCPUs (AMD EPYC, Intel Xeon).", "r²SCAN response to a field in VASP, 4 runs (99 to 102 atoms): 1,113 to 2,651 s each on 16 vCPUs (AMD EPYC, Intel Xeon).", "r²SCAN+rVV10 force constants in VASP, 4 runs (99 to 102 atoms): 766 to 1,321 s each on 16 vCPUs (AMD EPYC, Intel Xeon).", "r²SCAN+rVV10 elastic constants in VASP, 6 runs (99 to 102 atoms): 1,361 to 5,540 s each on 16 vCPUs (AMD EPYC).", "HSE06 levels in VASP, 4 runs (99 to 102 atoms): 215 to 607 s each on 16 vCPUs (AMD EPYC, Intel Xeon).", "r²SCAN optical spectrum in VASP, 4 runs (99 to 102 atoms): 1,335 to 4,028 s each on 16 vCPUs (AMD EPYC, Intel Xeon)."]}